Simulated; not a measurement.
{"formula": "BaIn2O4", "space_group": "Pnma", "property": "electronic permittivity and Born charges", "method": {"name": "HSE06 perturbation theory, with the ions held, on the structure from r²SCAN", "program": "dft", "known_error": "In our tests of HSE06 on 19 crystals without moments, the electronic permittivity was typically 2% from the measured one, and at worst 35% too low."}, "notes": ["The indices and the reflectance, at normal incidence, hold well below the gap and above the vibrations, and the polarisability is by Clausius and Mossotti's relation. A single permittivity is a mean over directions, and the single index and the reflectance follow from the mean electronic permittivity. The principal indices are listed lowest first, and the birefringence is their spread.", "Tensors have x along a and y in the plane of a and b, and a Born tensor is that of the atom at its site's listed position, with a row for each direction of the field. An element's sites are numbered in the structure's order.", "The structure's stability wasn't tested in HSE06.", "The remaining notes are on the crystal's structure and ground state.", "The gap in r²SCAN is typically 20 to 30% too narrow, by our tests."], "values": {"electronic_permittivity": 4.2, "refractive_index": 2.05, "principal_refractive_indices": [2.029, 2.04, 2.081], "birefringence": 0.052, "reflectance_below_the_gap": 0.119, "electronic_polarisability_Å3_per_formula_unit": 12.3, "electronic_permittivity_tensor": [[4.16, 0, 0], [0, 4.33, 0], [0, 0, 4.12]], "born_charges_e": [{"site": "Ba", "mean": 2.73, "tensor": [[2.98, 0, 0.01], [0, 2.58, 0], [0.13, 0, 2.64]]}, {"site": "In1", "mean": 3.4, "tensor": [[3.18, 0, -0.07], [0, 3.57, 0], [-0.08, 0, 3.46]]}, {"site": "In2", "mean": 3.37, "tensor": [[3.3, 0, -0.22], [0, 3.6, 0], [-0.18, 0, 3.2]]}, {"site": "O1", "mean": -2.36, "tensor": [[-2.36, 0, -0.18], [0, -2.52, 0], [-0.03, 0, -2.19]]}, {"site": "O2", "mean": -2.4, "tensor": [[-2.68, 0, -0.14], [0, -2.5, 0], [-0.05, 0, -2.04]]}, {"site": "O3", "mean": -2.37, "tensor": [[-2.16, 0, 0.13], [0, -2.55, 0], [0.14, 0, -2.41]]}, {"site": "O4", "mean": -2.37, "tensor": [[-2.26, 0, 0.21], [0, -2.18, 0], [0.21, 0, -2.66]]}]}, "structure": {"cell": {"a": 10.158, "b": 3.328, "c": 11.761}, "sites": [["Ba", "4c", 0.2451, 0.25, 0.1514], ["In", "4c", 0.0701, 0.25, 0.3906], ["In", "4c", 0.0793, 0.25, 0.8937], ["O", "4c", 0.0716, 0.25, 0.5744], ["O", "4c", 0.2934, 0.25, 0.8471], ["O", "4c", 0.3857, 0.25, 0.5153], ["O", "4c", 0.4786, 0.25, 0.2825]], "relaxed_in": "r²SCAN", "starting_structure": "a calculated one from the Alexandria database"}, "ground_state": {"method": "r²SCAN", "program": "dft", "energy_above_hull_meV_per_atom": 0, "magnetic_order": "none"}, "run_times": {"this_property": ["HSE06 single point (28 atoms, 12 k-points): 13 s on 16 vCPUs (AMD EPYC).", "HSE06 DFPT permittivity and Born charges with their ground state (28 atoms, 12 k-points, further k-points of its own for the field's response): 5.0 min on 16 vCPUs (Intel Xeon).", "Together these used 83 vCPU-minutes."]}}